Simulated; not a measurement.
{"formula": "MgZrNiCu", "space_group": "F-43m", "property": "optical response and colour of a metal", "method": {"name": "r²SCAN", "program": "dft", "known_error": "In our tests on 21 metals, its reflectance near 633 nm missed the measured one by 4 percentage points in the median, but by 19 to 28 in copper, TiN and AuAl₂, and in an earlier test by 38 in VN."}, "notes": ["The spectrum is that of independent particles, without local fields or spin–orbit coupling. The free electrons' damping isn't calculated, but taken as 0.1 eV. The transitions between bands are smeared by 0.1 eV, and their lifetimes, which would smooth peaks and dips, are left out.", "A reflectance is a flat surface's at normal incidence, and the colour is that of its mirror reflection in daylight. They and ε are means over polarisations. The film is free-standing and has that mean ε, and the sunlight is AM1.5G. The sphere is far smaller than the wavelength, and a value for a range is a mean over photon energy. The dip is the lowest clear local minimum from 390 to 750 nm, and its place is only rough.", "r²SCAN puts the filled d bands of Cu too high, so any transitions from them begin too low, in a true metal by some tenths of an eV.", "The lowest plasmon is taken as the first energy at which ε₁ rises through zero with an ε₂ under 2, or under 5 if that zero is sharp. The strongest peak of energy loss can lie far higher. Over 8 eV ε₁ often grazes zero, so the plasmon can be many eV wide, and another zero could have counted. Its energy hasn't been tested against measurement."], "structure": {"cell": {"a": 6.281}, "sites": [["Mg", "4a", 0, 0, 0], ["Zr", "4b", 0.5, 0.5, 0.5], ["Ni", "4c", 0.25, 0.25, 0.25], ["Cu", "4d", 0.75, 0.75, 0.75]], "relaxed_in": "r²SCAN", "starting_structure": "a calculated one from the Alexandria database"}, "values": {"unscreened_plasma_energy_of_free_electrons_eV": 4.83, "lowest_plasmon_eV": 13.91, "interband_onset_eV": null, "reflectance_percent": {"450 nm": 48, "550 nm": 49, "633 nm": 48, "650 nm": 46}, "permittivity_at_633_nm": {"ε1": 2.4, "ε2": 16}, "dip_in_reflectance": {"wavelength_nm": 720, "reflectance_percent": 42}, "interband_ε2": {"0.5 eV": 82, "0.75 eV": 36, "1 eV": 20, "1.25 eV": 13, "1.5 eV": 11, "2 eV": 16, "3 eV": 13, "5 eV": 6.5}, "colour_CIELAB": {"L*": 75, "a*": 1, "b*": 0, "C*": 1}, "sunlight_absorbed_by_an_opaque_piece_percent": 42, "daylight_through_a_10_nm_film_percent": 29, "absorption_of_a_small_sphere_in_water_um2_per_um3": {"400 to 700 nm": 17, "700 to 1350 nm": 8.7}, "mean_interband_ε2_from_800_to_2500_nm": 27}, "ground_state": {"method": "r²SCAN", "program": "dft", "energy_above_hull_meV_per_atom": 59, "magnetic_order": "none"}, "notes_on_the_results": {"notes": ["The mean ε₁ first rises through zero at 1.67 eV, but with an ε₂ of 11 that is too damped to count as a plasmon. The lowest zero that is sharp, or has little loss, is the plasmon at 13.91 eV.", "Up to 8 eV, the mean ε₂ of the transitions between bands has local peaks of 16 at 2.0 eV and 13 at 4.2 eV. It is already over 1 at 0.3 eV, the lowest energy that is looked at, so no onset is given. A clear window, in which it stays under 1 just above the plasmon, is looked for only where the plasmon lies under 5 eV.", "Between 0.5 and 5 eV, a small sphere of it in water absorbs with its most prominent peak at 1.60 eV, where its cross-section for each volume is 16 μm² per μm³ and ε is −2.3 + 11i. By 5 eV that cross-section has risen further, to 80. The sphere's plasmon needs ε₁ near −3.5 and a small ε₂."]}, "run_times": {"this_property": ["r²SCAN single point with independent-particle optics (4 atoms, 1,024 k-points, 61 bands, k·p interpolation between the k-points): 24 s on 4 vCPUs (AMD EPYC)."]}}